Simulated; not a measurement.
{"material": "amorphous SiO₂/largely crystalline HfO₂ with an oxide layer of 50% Sm and 50% Ti", "family": "dipole layers between amorphous silica and largely crystalline hafnia", "design": {"dopant": "Ti", "codopant": "Sm", "share": 50}, "added_cations_1e14_per_cm2": {"Sm": 3.63, "Ti": 3.63}, "method": "Learned potentials made this structure. NEP89 quenched the two films, and PET-MAD relaxed them, and then, with every mass set to 25 u, melted the middle of the stack at 5000 K, held it at 3200 K for 4.5 ps, cooled it to 1400 K in 9 ps and then to 100 K, and relaxed it. r²SCAN in our DFT code at 500 eV (PAW, Γ point, dipole correction) then relaxed it for up to 12 steps, towards 0.12 eV/Å. Atoms tagged 0 stayed where the potentials put them, and those tagged 2 moved as one body. The undoped stacks' and crystalline oxides' values were calculated beforehand in our DFT code, with the same PAW files. A threshold shift is the vacuum step of a blank, which is the same stack with a layer of HfO₂, less this stack's. The learned potential is poor for open 4f shells, so it melted Y in place of Sm, and only the DFT relaxation tells the two apart. There Sm is trivalent, with its 4f electrons held in the core, so their levels are left out of the gap.", "check_against_measurements": "This method missed its check: for six elements, differences between mean shifts were 0.32 V off, where 0.25 was allowed and predicting no change gives 0.44. That supports a large change's direction, and not its size. The other quantities are unchecked. No measured shift was compared for Sm. Measured with Ti alone, in other stacks: about +0.25 V for 1 nm of its oxide (Maeng et al., Applied Physics Letters 96, 082905, 2010).", "limits": "There is no silicon channel, gate metal or fixed charge, and the layer was put at the interface by hand. The potentials have no explicit long-range electrostatics. PET-MAD's energies favour large dipoles more than r²SCAN's do, so it probably exaggerates differences between layers. The slab's free faces can set its gap. The melt's height is fixed by an assumed volume for each oxide, which the added thickness mostly repeats.", "note": "This is one small glass. Its step scatters from glass to glass by 0.6 to 1.2 V, depending on the layer, so only the mean of many is a prediction. A state's shares are as our DFT code divides it among the atoms, and another division would give other shares.", "caution": "Some of these results are doubtful; see the notes after them.", "zero_of_the_shifts": "The blank only adds HfO₂ to HfO₂, which should shift nothing, yet its vacuum step lies 0.26 ± 0.05 V from that of the stack with no layer, for an unknown cause. So the zero of these shifts is unsure by about that much, and those from the blank were mostly more negative than the measured ones. This layer's mean shift is negative from the blank and positive from the stack with no layer, so the calculation doesn't show which way it moves a threshold.", "threshold_shift_of_all_cells_V": {"mean": -0.202, "standard_error": 0.065, "cells": 126, "mean_from_the_stack_with_no_layer": 0.062}, "r2SCAN": {"vacuum_step_hafnia_less_silica_eV": -0.723, "slab_gap_eV": 2.779, "highest_filled_state_shares": {"O": 0.95, "Si": 0.0, "Hf": 0.04, "Sm": 0.01, "Ti": 0.0}, "lowest_empty_state_shares": {"O": 0.21, "Si": 0.01, "Hf": 0.0, "Sm": 0.01, "Ti": 0.77}, "threshold_shift_V": -0.967, "largest_force_left_eV_per_angstrom": 1.087, "dopants": {"Sm": {"effective_coordination_number": 4.8, "oxygen_bond_angstrom": 2.315, "share_of_its_oxygens_on_Si": 0.42, "share_of_its_oxygens_on_Hf": 0.63}, "Ti": {"effective_coordination_number": 4.69, "oxygen_bond_angstrom": 1.897, "share_of_its_oxygens_on_Si": 0.29, "share_of_its_oxygens_on_Hf": 0.53}}, "Si_O_Si_bridges": 42, "oxygens_on_one_Si": 12, "O_O_bonds": 0}, "structure_from_the_learned_potentials": {"cell_angstrom": [10.5, 10.5, 29.0], "elements": "O O O O O O O O O Si O O Si Si O Si Si Si O O O O O O O Si O O O O O Si O O O O O O O O O O Si Si Si O Si O O O Si O O O Si Si O O Si Si Si O Si O Si Si O O Si O Si Si O Hf O O O O O O O Hf Hf O O O Hf Hf O Hf O O O Hf Hf O Hf O O O Hf O O O O O O Hf O O O O Hf O O Hf O Hf Hf O O O O Hf O Hf O O O O O Hf O Hf Hf O Hf Hf O Hf O Hf O O Sm O O Ti O Sm O Sm O Ti O O O O O O Sm O Ti O O Ti", "tags": "1001000100101011101011011101100011011110001100100000001011101111101100002221211212211121211222111111121212112122211111221221121112222212212221221111111111111111111111", "positions_angstrom": [[2.263, 2.598, 10.226], [7.977, 2.748, 6.942], [0.426, 9.484, 7.524], [1.882, 7.752, 12.23], [2.584, 2.646, 5.814], [4.185, 0.449, 6.275], [9.515, 9.741, 5.337], [9.824, 5.725, 12.559], [2.039, 4.202, 7.84], [7.746, 1.691, 8.137], [0.719, 10.393, 11.72], [6.371, 1.012, 7.68], [3.216, 1.841, 9.16], [0.568, 9.525, 5.897], [5.223, 4.551, 13.542], [5.085, 4.357, 9.308], [8.341, 5.792, 11.869], [9.56, 9.828, 8.312], [6.122, 10.04, 10.529], [1.297, 8.131, 5.4], [8.4, 6.073, 10.28], [4.418, 2.928, 8.772], [8.597, 4.931, 5.7], [9.534, 8.645, 12.5], [7.434, 1.906, 9.724], [2.017, 2.868, 11.8], [0.085, 3.268, 6.312], [7.482, 9.234, 14.165], [5.113, 4.25, 10.934], [8.351, 9.051, 7.556], [9.152, 0.88, 8.142], [5.559, 10.349, 6.933], [2.897, 4.092, 12.357], [7.485, 6.993, 12.586], [2.138, 6.81, 7.576], [3.886, 0.525, 9.811], [9.723, 9.326, 9.836], [4.606, 7.658, 18.075], [7.867, 4.291, 12.295], [9.245, 4.48, 8.284], [2.243, 1.184, 7.966], [7.773, 6.522, 7.651], [8.346, 8.062, 13.451], [2.894, 7.243, 11.111], [9.147, 3.828, 6.776], [1.614, 5.299, 5.517], [4.312, 4.851, 12.205], [8.038, 7.598, 5.314], [1.598, 0.23, 5.564], [6.657, 4.666, 8.911], [1.607, 3.85, 6.322], [4.051, 5.562, 8.834], [10.165, 6.702, 6.68], [6.602, 9.758, 5.793], [7.04, 0.855, 10.92], [1.216, 6.734, 6.241], [2.436, 1.563, 12.642], [4.066, 6.406, 11.927], [4.725, 9.636, 9.714], [2.69, 1.112, 6.397], [5.525, 4.616, 15.208], [2.054, 6.209, 10.069], [9.748, 9.816, 11.371], [3.811, 8.428, 10.333], [1.575, 0.261, 13.072], [8.066, 5.465, 8.832], [6.271, 1.725, 12.045], [8.461, 0.298, 11.542], [8.619, 6.443, 6.278], [5.19, 9.317, 8.165], [2.451, 5.576, 8.588], [8.099, 9.102, 5.944], [5.508, 3.925, 21.868], [4.038, 7.426, 23.256], [2.742, 2.179, 23.631], [1.555, 5.36, 20.11], [5.185, 9.176, 23.681], [9.32, 5.326, 19.711], [9.487, 7.336, 17.69], [8.037, 3.927, 21.678], [0.432, 0.43, 14.241], [6.624, 5.676, 22.159], [1.374, 2.179, 22.156], [1.53, 2.347, 20.051], [1.134, 8.897, 15.97], [9.333, 9.289, 19.411], [1.375, 9.178, 22.153], [1.446, 4.124, 16.113], [10.436, 2.176, 23.682], [2.576, 0.521, 19.529], [6.803, 9.221, 20.016], [2.743, 9.18, 23.628], [2.741, 5.682, 23.63], [4.038, 0.426, 23.258], [0.327, 3.987, 19.27], [4.1, 9.63, 19.307], [3.403, 3.913, 19.594], [6.814, 2.108, 20.116], [2.2, 4.03, 18.022], [6.847, 5.807, 20.007], [8.078, 8.163, 16.396], [2.788, 7.428, 21.671], [7.077, 7.516, 18.141], [5.183, 5.675, 23.681], [6.436, 1.353, 14.704], [7.992, 5.678, 23.635], [9.209, 2.496, 19.362], [7.644, 3.877, 19.556], [0.258, 3.928, 21.869], [3.89, 1.932, 19.01], [0.259, 7.428, 21.868], [10.436, 9.177, 23.681], [9.289, 7.427, 23.261], [1.863, 5.708, 15.052], [8.515, 2.159, 16.527], [5.666, 5.912, 18.152], [6.65, 0.407, 18.143], [0.418, 8.841, 17.924], [4.037, 3.925, 23.259], [8.038, 0.427, 21.676], [9.125, 9.755, 16.668], [7.994, 2.179, 23.636], [8.039, 7.426, 21.677], [2.02, 0.301, 15.86], [4.012, 0.398, 16.267], [6.625, 2.178, 22.161], [10.284, 4.241, 17.324], [1.596, 9.184, 20.022], [5.402, 3.914, 18.672], [2.788, 0.428, 21.672], [5.51, 0.428, 21.869], [9.29, 0.426, 23.26], [0.259, 0.427, 21.865], [1.373, 5.679, 22.155], [3.081, 7.634, 19.476], [5.184, 2.176, 23.686], [6.626, 9.177, 22.158], [8.108, 0.516, 19.542], [5.512, 7.426, 21.868], [9.288, 3.927, 23.262], [7.994, 9.18, 23.634], [8.513, 7.235, 19.557], [2.785, 3.928, 21.674], [10.435, 5.678, 23.683], [5.249, 2.041, 17.309], [2.735, 9.946, 13.942], [6.21, 9.078, 16.432], [6.868, 2.713, 13.486], [4.559, 3.552, 15.9], [8.784, 0.634, 14.987], [1.756, 2.253, 15.676], [1.018, 7.422, 14.206], [5.604, 5.973, 16.063], [9.683, 3.898, 13.105], [7.593, 4.643, 17.632], [9.103, 7.385, 14.738], [10.045, 4.095, 14.871], [0.457, 3.174, 12.075], [7.087, 4.035, 15.041], [4.096, 5.811, 19.575], [5.233, 10.015, 14.746], [1.733, 7.401, 18.153], [8.66, 3.861, 16.323], [1.462, 0.216, 17.853], [8.61, 2.299, 13.515], [5.75, 9.185, 18.418]]}, "structure_after_r2SCAN": {"cell_angstrom": [10.5, 10.5, 29.0], "elements": "O O O O O O O O O Si O O Si Si O Si Si Si O O O O O O O Si O O O O O Si O O O O O O O O O O Si Si Si O Si O O O Si O O O Si Si O O Si Si Si O Si O Si Si O O Si O Si Si O Hf O O O O O O O Hf Hf O O O Hf Hf O Hf O O O Hf Hf O Hf O O O Hf O O O O O O Hf O O O O Hf O O Hf O Hf Hf O O O O Hf O Hf O O O O O Hf O Hf Hf O Hf Hf O Hf O Hf O O Sm O O Ti O Sm O Sm O Ti O O O O O O Sm O Ti O O Ti", "tags": "1001000100101011101011011101100011011110001100100000001011101111101100002221211212211121211222111111121212112122211111221221121112222212212221221111111111111111111111", "positions_angstrom": [[2.249, 2.65, 10.18], [7.977, 2.748, 6.942], [0.426, 9.484, 7.524], [1.791, 7.812, 12.123], [2.584, 2.646, 5.814], [4.185, 0.449, 6.275], [9.515, 9.741, 5.337], [9.707, 5.738, 12.582], [2.039, 4.202, 7.84], [7.746, 1.691, 8.137], [0.618, 10.447, 11.689], [6.371, 1.012, 7.68], [3.214, 1.86, 9.153], [0.568, 9.525, 5.897], [5.139, 4.63, 13.509], [5.082, 4.359, 9.299], [8.27, 5.824, 11.808], [9.56, 9.828, 8.312], [6.112, 10.025, 10.49], [1.297, 8.131, 5.4], [8.449, 6.121, 10.232], [4.424, 2.932, 8.754], [8.597, 4.931, 5.7], [9.387, 8.694, 12.483], [7.407, 1.933, 9.709], [1.944, 2.947, 11.74], [0.085, 3.268, 6.312], [7.176, 9.324, 13.899], [5.063, 4.279, 10.927], [8.351, 9.051, 7.556], [9.152, 0.88, 8.142], [5.559, 10.349, 6.933], [2.824, 4.171, 12.305], [7.342, 7.02, 12.412], [2.138, 6.81, 7.576], [3.885, 0.548, 9.807], [9.684, 9.309, 9.828], [4.22, 7.621, 17.82], [7.763, 4.32, 12.141], [9.245, 4.48, 8.284], [2.243, 1.184, 7.966], [7.773, 6.522, 7.651], [8.091, 8.123, 13.332], [2.835, 7.285, 11.061], [9.147, 3.828, 6.776], [1.614, 5.299, 5.517], [4.239, 4.924, 12.159], [8.038, 7.598, 5.314], [1.598, 0.23, 5.564], [6.657, 4.666, 8.911], [1.607, 3.85, 6.322], [4.051, 5.562, 8.834], [10.165, 6.702, 6.68], [6.602, 9.758, 5.793], [6.978, 0.868, 10.879], [1.216, 6.734, 6.241], [2.366, 1.64, 12.578], [4.018, 6.484, 11.904], [4.705, 9.648, 9.697], [2.69, 1.112, 6.397], [5.727, 5.037, 15.056], [2.031, 6.194, 10.054], [9.666, 9.84, 11.346], [3.771, 8.454, 10.293], [1.453, 0.38, 13.022], [8.066, 5.465, 8.832], [6.137, 1.704, 11.966], [8.401, 0.34, 11.502], [8.619, 6.443, 6.278], [5.19, 9.317, 8.165], [2.451, 5.576, 8.588], [8.099, 9.102, 5.944], [5.126, 3.939, 21.738], [3.657, 7.44, 23.126], [2.361, 2.193, 23.501], [1.199, 5.405, 19.986], [4.803, 9.189, 23.551], [8.951, 5.334, 19.597], [9.082, 7.293, 17.579], [7.656, 3.941, 21.548], [0.319, 0.663, 14.167], [6.243, 5.689, 22.029], [0.992, 2.193, 22.026], [1.171, 2.362, 19.928], [0.798, 9.026, 15.816], [8.946, 9.288, 19.288], [0.994, 9.191, 22.023], [1.199, 4.176, 16.031], [10.054, 2.189, 23.552], [2.209, 0.531, 19.408], [6.384, 9.274, 19.87], [2.362, 9.194, 23.498], [2.36, 5.696, 23.5], [3.656, 0.44, 23.128], [-0.03, 4.012, 19.183], [3.695, 9.601, 19.086], [3.066, 3.91, 19.511], [6.453, 2.099, 19.989], [1.909, 4.066, 17.927], [6.468, 5.824, 19.853], [7.627, 7.994, 16.272], [2.407, 7.441, 21.541], [6.654, 7.526, 18.065], [4.801, 5.689, 23.551], [6.096, 1.587, 14.64], [7.611, 5.692, 23.505], [8.856, 2.517, 19.233], [7.287, 3.884, 19.459], [-0.124, 3.942, 21.739], [3.519, 1.939, 18.853], [-0.122, 7.442, 21.738], [10.055, 9.191, 23.551], [8.907, 7.441, 23.131], [1.687, 5.727, 14.987], [8.288, 2.136, 16.418], [5.289, 5.864, 17.979], [6.283, 0.448, 18.002], [-0.028, 8.89, 17.733], [3.655, 3.939, 23.129], [7.657, 0.441, 21.546], [8.744, 9.634, 16.556], [7.613, 2.193, 23.506], [7.658, 7.44, 21.547], [1.804, 0.386, 15.817], [3.758, 0.422, 16.172], [6.244, 2.192, 22.031], [10.009, 4.295, 17.23], [1.23, 9.202, 19.887], [5.066, 3.923, 18.73], [2.406, 0.442, 21.542], [5.128, 0.442, 21.739], [8.909, 0.44, 23.13], [-0.122, 0.441, 21.735], [0.992, 5.693, 22.025], [2.674, 7.64, 19.274], [4.803, 2.19, 23.556], [6.244, 9.191, 22.028], [7.724, 0.514, 19.413], [5.13, 7.44, 21.738], [8.906, 3.94, 23.132], [7.612, 9.194, 23.504], [8.135, 7.233, 19.445], [2.404, 3.942, 21.544], [10.054, 5.692, 23.553], [4.977, 2.169, 17.151], [2.546, 9.995, 13.867], [5.886, 9.156, 16.304], [6.684, 2.791, 13.364], [4.716, 4.445, 16.211], [8.597, 0.57, 14.884], [1.805, 2.372, 15.626], [0.761, 7.455, 14.089], [6.088, 6.48, 15.648], [9.544, 3.86, 13.03], [7.221, 4.53, 17.496], [8.802, 7.439, 14.618], [9.916, 3.981, 14.784], [0.373, 3.23, 11.979], [7.113, 4.177, 14.838], [3.724, 5.842, 19.377], [4.95, 10.068, 14.512], [1.323, 7.456, 17.953], [8.447, 3.84, 16.272], [1.087, 0.28, 17.728], [8.406, 2.312, 13.368], [5.371, 9.186, 18.216]]}, "notes_on_the_results": {"known_limit": "Where our DFT code holds a lanthanide's 4f shell in the core, it uses pslibrary's PAW files with an added f projector. That projector was set by agreement with VASP, so a repeat in VASP isn't wholly independent. "}, "run_times": ["melt and quench of 2 cells with the learned potential PET-MAD, 64 runs (166 atoms): 2,433 to 7,972 s each on 4 vCPUs (AMD EPYC, Intel Xeon).", "r²SCAN relaxation in our DFT code, 128 runs (166 atoms): 126 to 1,040 s each on 16 vCPUs (AMD EPYC, Intel Xeon).", "HSE06 single point in our DFT code, 4 runs (166 atoms): 474 to 921 s each on 16 vCPUs (AMD EPYC)."]}